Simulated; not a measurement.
{"what": "The least recoil energy that knocks GaCl off a surface, as in sputtering and in the ion step of plasma atomic layer etching", "surface": "a rearranged form of bare β-Ga₂O₃(010), then modified (O replaced by 2 Cl: 1 in the cell, or 0.7 per nm²)", "kick": "It's given to the group GaCl, led by its Ga, with ligands that it shared with its neighbours, along the outward normal. All its atoms get the same velocity, whereas a real collision usually hits one. Of a recoil of the Ga alone, only 66% would be the motion of the group as a whole, so its threshold could be quite different.", "series": "Other records change the material, its ending, the modifier, its coverage, the kicked atoms or the angle.", "method": "Born–Oppenheimer molecular dynamics in plane-wave PAW DFT, with r²SCAN in VASP, a cutoff of 400 eV and no dipole correction. It has Γ alone, Gaussian smearing of 0.08 eV, whose free energy it follows, and the PAW files Cl, Ga_d and O.", "search": "The kicked atoms are given one common velocity, and the rest start still, at 0 K. Velocity Verlet moves them on VASP's forces, with no thermostat and a time step that keeps each move under about 0.1 Å. As bonds stretch, the electrons are solved again from spin-polarised starts, and a lower state is taken. A trial near the threshold then goes back to about where that state became the lower. The energy that it still gains is added to the outward motion of the kicked atoms and their ligands. A trial ends once the leading atom has turned back, or has come clear, with whatever it carries, by 2.5 Å more than the covalent radii's sum and at least 4 Å, or by 0.8 Å less once it's over the whole slab and pulled by under 0.2 eV/Å. One that does neither in 1.6 ps or 700 steps, or that nears the slab's next image, counts as not leaving. One that is clear counts as leaving if it has energy to spare. That is its kinetic energy along the normal, less the binding that remains and the numerical drift of the total energy, of which a hot molecule, or one with atoms that weren't kicked, is charged only its rise's share. The binding comes from the slab and the fragment calculated apart, each neutral and as it stands. Kicks are tried until one that takes it off and one that doesn't lie within 6%. That assumes that a stronger kick never does less, which can fail where the atom runs into others or can take them with it. Where that seemed likely, a weaker kick was tried too.", "limits": "This is one site and one direction, and counts only the first flight. What leaves is taken to be neutral, and the electrons stay in their lowest state that was found. Their total spin is free to change, which a real flight may be too quick for, and would then cost more. There are no vibrations, which would spread the threshold, and no spin–orbit coupling, which would lower it for a heavy open-shell atom. It isn't the ion energy at which sputtering begins, since an ion passes on only part of its energy, and that has to be turned outwards.", "check_against_measurements": "Three thresholds in r²SCAN were checked against electron-beam damage. A threshold's largest part is the energy to free an atom, which was checked by 24 elements' cohesive energies, without zero-point or spin–orbit terms. In r²SCAN those are a mean of 0.36 eV (6%) off, and the differences between elements 0.51 eV (25%), of which 94% have the right sign. The three thresholds meet the marks that were set beforehand, and those differences miss theirs, of 20%. Neither check has a surface of this sort, so it's unchecked.", "slab": "Ga₄₈Cl₂O₇₁, over 137 Å². The slab was cut from the bulk crystal, with 6 planes, of which the lowest 2 are held. Its back is bare and relaxed. All that, and any count in its name, describes the surface as it was first made. A further search with nothing added, on learned potentials and then in DFT, found a rearranged form, which is the start here. Its energy against the first, in eV a cell, is -1.19 in r²SCAN+rVV10, -2.11 in RPBE and -1.30 in rev-vdW-DF2. Back bonds broken: 10 Ga–O. New ones: 14 Ga–O. A real surface needn't have this form. The modified layer is the lowest, in r²SCAN+rVV10 in our DFT code, of those that learned potentials proposed after 5,384 trial structures. A plasma leaves a layer that is less ordered, and often thicker. Its lattice is r²SCAN+rVV10's, from our DFT code. Its free atoms were relaxed in r²SCAN in VASP, to a largest force of 0.04 eV/Å.", "threshold_in_r²SCAN": {"eV": 10.0, "between_eV": [9.773, 10.31], "found": "as the middle of those two kicks, to within 2.7%", "the_Ga_leaves_just_above_it_as": "GaClO", "note": "After a kick of 9.773 eV, GaClO turns back, with any bonds to the slab stretched far or broken. It then still has 1.7 eV of sideways motion, and wasn't followed further, so it might bounce off, and a kick under this threshold remove it in the end."}, "the_kicked_atoms": {"about": "In r²SCAN, before the kick. Bonds are judged by distance, up to 1.25 times the covalent radii's sum, but none is counted between a compound's cations, and only one for an H on a non-metal. Bader's charges scatter by about 0.1 e between like atoms.", "kicked_mass_Da": 105.2, "depth_of_the_Ga_under_the_highest_atom_Å": 0.93, "bonds_to_the_rest_Å": {"Ga–O": [1.8, 1.85, 1.89], "Cl–Ga": [2.49]}, "bonds_within_the_group_Å": {"Ga–Cl": [2.26]}, "Bader_charges_e": {"the_kicked_Ga": 1.78, "the_whole_group": 1.22, "mean_of_the_atoms_that_hold_it": {"Ga": 1.9, "O": -1.23}}, "the_slab's_gap_on_these_k_points_eV": 2.01}, "frozen_removal_energy": {"about": "The energy to take the kicked atoms far away with every atom frozen, theirs and the slab's, as single points on the r²SCAN structure. The slab and the free atoms are each neutral, and each the lowest that a few starting spins led to. The other methods start from r²SCAN's electronic states, and only rVV10 has long-range dispersion. Nothing relaxes, so it's more than a desorption energy.", "eV": {"r²SCAN": 7.67, "r²SCAN+rVV10": 7.96, "PBEsol": 7.85, "RPBE": 6.19, "HSE06": 7.61}, "the_methods": "agree that it costs energy", "spread_eV": 1.77, "spread_%_of_r²SCAN's": 23.1, "moments_in_r²SCAN_μB": {"free GaCl": 0, "the slab that is left": 2.0}}, "trials_in_r²SCAN": [{"kick_eV": 9.773, "outcome": "the Ga turned back, while still moving fast sideways", "after_fs": 350, "steps_calculated": 127, "highest_rise_of_the_group's_centre_Å": 3.64, "drift_of_the_total_energy_%_of_the_kick": 3.5}, {"kick_eV": 10.31, "outcome": "GaClO leaves", "after_fs": 205, "steps_calculated": 80, "highest_rise_of_the_group's_centre_Å": 4.13, "kinetic_energy_along_the_normal_eV": 0.62, "binding_that_remains_eV": 0.09, "spare_eV": 0.37, "drift_of_the_total_energy_%_of_the_kick": 2.6}, {"kick_eV": 11.03, "outcome": "GaClO leaves", "after_fs": 169, "steps_calculated": 70, "highest_rise_of_the_group's_centre_Å": 4.23, "kinetic_energy_along_the_normal_eV": 1.63, "binding_that_remains_eV": 0.05, "spare_eV": 1.4, "drift_of_the_total_energy_%_of_the_kick": 2.4}], "the_slowest_flight_that_left": {"about": "In r²SCAN, after the kick of 10.31 eV. The rise, the kinetic energy and the pull are along the normal, for the centre of mass of the kicked atoms with any ligands that hung on them, less any that have broken away. Their moment is that within the PAW spheres, which hold only part of it.", "columns": ["fs", "rise_Å", "kinetic_energy_eV", "the_cell's_potential_energy_eV", "pull_back_eV_per_Å", "moment_μB"], "rows": [[13.49, 0.57, 8.61, 1.51, 4.61, 0.0], [26.52, 1.05, 6.22, 3.21, 5.08, 0.0], [42.05, 1.52, 4.03, 4.27, 3.78, 0.0], [62.44, 2.03, 3.03, 5.2, 1.27, 0.0], [85.98, 2.53, 2.06, 6.08, 1.49, 0.0], [112.21, 3.02, 1.63, 6.69, 2.54, 0.0], [148.15, 3.53, 0.97, 7.15, 0.77, 0.0], [193.15, 4.03, 0.52, 7.15, 2.63, 0.0]], "hardest_pull_eV_per_Å": 5.13, "at_a_rise_of_Å": 0.89, "as_GaClO_comes_clear": {"angle_from_the_normal_deg": 55, "kinetic_energy_of_its_sideways_motion_eV": 1.25, "kinetic_energy_of_its_rotation_and_vibration_eV": 0.42, "kinetic_energy_of_the_slab_eV": 1.38, "largest_move_of_an_atom_of_the_slab_Å": 0.63}}, "tests_of_the_method": {"The frozen removal energy in r²SCAN on a shifted 2×2 mesh": {"eV": 7.69, "difference_eV": 0.03, "difference_%": 0.4}, "The frozen removal energy in r²SCAN with harder or semicore PAW files at 600 eV": {"eV": 7.64, "difference_eV": -0.03, "difference_%": -0.3}}, "structure": {"about": "In Å, with atoms counted from 0.", "cell": [[11.595, 0.0, 0.0], [-2.913, 11.854, 0.0], [0.0, 0.0, 23.7]], "symbols": ["Ga", "Ga", "Ga", "Ga", "Ga", "Ga", "Ga", "Ga", "O", "O", "O", "O", "O", "O", "O", "O", "O", "O", "O", "O", "Ga", "Ga", "Ga", "Ga", "Ga", "Ga", "Ga", "Ga", "O", "O", "O", "O", "O", "O", "O", "O", "O", "O", "O", "O", "Ga", "Ga", "Ga", "Ga", "O", "O", "O", "O", "O", "O", "Ga", "Ga", "Ga", "Ga", "O", "O", "O", "O", "O", "Ga", "Ga", "Ga", "Ga", "O", "O", "O", "Ga", "Ga", "Ga", "Ga", "O", "O", "O", "O", "O", "O", "O", "O", "O", "Ga", "Ga", "Ga", "Ga", "O", "O", "O", "O", "O", "O", "Ga", "Ga", "Ga", "Ga", "O", "O", "O", "O", "O", "Ga", "Ga", "Ga", "Ga", "O", "O", "O", "Ga", "Ga", "Ga", "Ga", "O", "O", "O", "O", "O", "O", "O", "O", "O", "O", "Cl", "Cl"], "positions": [[2.92, 7.38, 2.366], [8.718, 7.38, 2.366], [-0.049, 4.481, 2.366], [5.748, 4.481, 2.366], [1.456, 10.06, 2.404], [7.253, 10.06, 2.404], [1.415, 1.8, 2.404], [7.212, 1.8, 2.404], [-1.263, 7.878, 2.001], [4.535, 7.878, 2.001], [4.134, 3.983, 2.0], [9.931, 3.983, 2.0], [1.372, 8.219, 2.035], [7.17, 8.219, 2.035], [1.499, 3.641, 2.036], [7.296, 3.641, 2.036], [1.456, 0.069, 2.014], [7.253, 0.069, 2.014], [1.416, 11.791, 2.014], [7.213, 11.791, 2.014], [4.34, 0.983, 3.488], [10.137, 0.983, 3.488], [-1.469, 10.877, 3.488], [4.329, 10.877, 3.488], [3.006, 4.064, 3.47], [8.803, 4.064, 3.47], [-0.135, 7.796, 3.471], [5.663, 7.796, 3.471], [0.068, 2.008, 3.723], [5.866, 2.008, 3.723], [2.803, 9.852, 3.722], [8.6, 9.852, 3.722], [2.818, 2.07, 3.684], [8.616, 2.07, 3.684], [0.053, 9.79, 3.684], [5.85, 9.79, 3.684], [0.099, 5.854, 3.574], [5.896, 5.854, 3.574], [2.772, 6.006, 3.574], [8.57, 6.006, 3.574], [2.834, 6.909, 5.219], [0.019, 4.907, 5.185], [1.525, 9.937, 5.177], [1.365, 1.926, 5.205], [-1.332, 7.752, 5.085], [4.133, 4.156, 5.162], [1.281, 7.954, 5.134], [1.581, 3.899, 5.126], [1.496, -0.011, 5.118], [4.307, 0.005, 5.096], [4.364, 1.051, 6.61], [-1.476, 10.844, 6.672], [3.004, 4.103, 6.774], [-0.193, 7.781, 6.62], [0.179, 1.926, 6.702], [2.824, 2.085, 6.646], [0.066, 9.77, 6.602], [0.043, 5.892, 6.722], [2.86, 6.031, 6.834], [2.887, 7.075, 8.382], [0.061, 4.85, 8.273], [1.451, 9.933, 8.008], [1.497, 1.929, 8.099], [-1.362, 7.954, 8.183], [4.257, 4.004, 8.269], [-1.445, 11.842, 8.228], [4.051, 2.955, 9.915], [0.048, 11.793, 9.384], [4.197, 5.818, 10.817], [-0.107, 8.065, 9.66], [7.308, 3.809, 8.29], [5.718, 6.14, 9.722], [2.786, 6.645, 10.098], [1.28, 8.043, 8.209], [2.771, 9.85, 6.661], [1.389, 11.807, 8.081], [-0.33, 13.581, 9.732], [4.031, 4.123, 11.304], [0.448, 9.995, 9.678], [8.639, 6.902, 5.227], [5.793, 4.924, 5.216], [7.338, 9.953, 5.205], [7.177, 1.904, 5.268], [4.458, 7.772, 5.062], [9.964, 4.121, 5.074], [7.085, 7.966, 5.173], [7.357, 3.908, 5.156], [7.274, -0.031, 5.136], [10.118, 0.013, 5.118], [10.155, 1.083, 6.644], [4.325, 10.843, 6.704], [8.821, 4.0, 6.611], [5.573, 7.841, 6.576], [5.93, 1.965, 6.724], [8.623, 2.089, 6.577], [5.912, 9.792, 6.662], [5.865, 5.961, 6.745], [8.623, 5.928, 6.794], [8.722, 6.902, 8.384], [5.837, 4.965, 8.315], [7.301, 9.974, 8.094], [6.707, 1.869, 8.496], [4.481, 8.075, 8.163], [10.078, 3.842, 8.151], [4.311, 11.838, 8.249], [8.803, 3.709, 9.521], [5.805, 11.917, 9.346], [10.226, 6.027, 10.89], [5.71, 8.122, 9.619], [13.148, 3.81, 8.128], [11.629, 5.986, 9.679], [8.725, 5.675, 9.792], [7.262, 8.072, 8.453], [8.562, 9.878, 6.697], [7.26, 11.889, 8.18], [5.458, 13.714, 9.701], [6.188, 10.075, 9.677], [10.499, 7.78, 11.197], [5.485, 1.884, 9.816], [5.061, 7.909, 11.815], [9.966, 3.941, 11.709]], "held_atoms": [0, 1, 2, 3, 4, 5, 6, 7, 8, 9, 10, 11, 12, 13, 14, 15, 16, 17, 18, 19, 20, 21, 22, 23, 24, 25, 26, 27, 28, 29, 30, 31, 32, 33, 34, 35, 36, 37, 38, 39], "kicked_atoms": [107, 120], "direction_of_the_kick": [0, 0, 1], "moves_of_over_0.2_Å_by_the_end_of_the_trial_at_10.31_eV": {"Ga 53": [-0.21, -0.09, 0.25], "O 56": [-0.06, -0.13, 0.19], "Ga 60": [-0.07, -0.11, 0.18], "Ga 61": [-0.1, -0.04, 0.17], "O 63": [0.0, -0.15, 0.35], "Ga 67": [-0.13, -0.13, 0.21], "Ga 69": [0.29, -0.55, -0.08], "O 72": [0.05, 0.22, 0.08], "O 75": [-0.13, -0.05, 0.16], "O 78": [-0.09, -0.13, 0.17], "Ga 98": [0.0, -0.17, 0.23], "Ga 107": [0.63, 1.27, 3.72], "O 110": [0.14, -0.19, 0.25], "O 111": [-0.09, -0.25, 0.07], "O 112": [0.07, -0.04, 0.18], "O 117": [0.43, -1.02, 1.86], "Cl 120": [0.41, 3.79, 4.94]}}, "run_times": ["r²SCAN relaxation in VASP (121 atoms): 781 s on 32 vCPUs (AMD EPYC).", "single point in VASP (r²SCAN), 8 runs (118 to 121 atoms): 133 to 1,292 s each on 32 vCPUs (AMD EPYC, Intel Xeon).", "single points of a free atom or molecule in VASP, in several spin states (r²SCAN), 4 runs (2 to 3 atoms): 46 to 110 s each on 16 vCPUs (AMD EPYC, Intel Xeon).", "a leg of a r²SCAN trajectory in VASP, 10 runs (121 atoms): 572 to 6,131 s each on 32 vCPUs (AMD EPYC, Intel Xeon).", "single points in VASP (r²SCAN, r²SCAN+rVV10, PBEsol, RPBE), 2 runs (119 to 121 atoms): 227 to 682 s each on 32 vCPUs (AMD EPYC).", "single points of a free atom or molecule in VASP, in several spin states (r²SCAN, r²SCAN+rVV10, PBEsol, RPBE) (2 atoms): 87 s on 16 vCPUs (AMD EPYC).", "r²SCAN single point in VASP, with Bader's charges by critic2 (121 atoms): 160 s on 32 vCPUs (Intel Xeon).", "single points in VASP (r²SCAN, HSE06), 2 runs (119 to 121 atoms): 1,202 to 4,146 s each on 32 vCPUs (AMD EPYC).", "single points of a free atom or molecule in VASP, in several spin states (r²SCAN, HSE06) (2 atoms): 110 s on 16 vCPUs (AMD EPYC)."]}